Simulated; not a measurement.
{"formula": "C4HBr2NO2", "space_group": "P2_1/c", "property": "refractive index and optical absorption", "method": {"name": "r²SCAN+rVV10 by independent particles, moved to HSE06's gap, without excitons, local fields, phonons or spin–orbit coupling", "program": "dft", "known_error": "In our tests on three crystals of molecules or rare-gas atoms the refractive index was 6 to 9% too high, partly because their relaxed cells are denser than the measured ones."}, "notes": ["Local fields, which are strong in a molecule or a molecular ion, would lower the index most along its bonds, and can halve the birefringence, though they hardly changed a carbonate's.", "The onsets rest on HSE06's gap, which is too narrow in such crystals, and leave out excitons, which lower a real edge and so take back much of that error, or reverse it. In our two tests, that gap lay 0.3 and 0.4 eV above the measured edge of absorption.", "Coordinates of k are in the reciprocal axes of the conventional cell.", "The remaining notes are on the crystal's structure and ground state.", "In a crystal of molecules, the gap in r²SCAN+rVV10 was typically 35 to 45% narrower than by G₀W₀ in our tests."], "values": {"refractive_index_at_long_wavelengths": 1.88, "electronic_permittivity": 3.53, "refractive_index_at_589_nm": 1.97, "refractive_index_at_589_nm_by_polarisation": {"at 34° from c": 1.57, "along b": 2.13, "at 42° from a": 2.15}, "birefringence_at_long_wavelengths": 0.484, "birefringence_at_589_nm": 0.582, "abbe_number": 10, "onset_of_direct_absorption_at_1_per_μm_eV": 2.97, "onset_above_band_gap_eV": 0.01, "onset_of_direct_absorption_at_10_per_μm_eV": 3.33, "direct_absorption_at_589_nm_per_μm": 0, "efficiency_of_an_ideal_solar_cell_0.5_μm_thick_by_direct_absorption_percent": 4.9}, "structure": {"cell": {"a": 10.064, "b": 8.004, "c": 7.519, "beta": 98.07}, "sites": [["C", "4e", 0.1058, 0.0668, 0.3742], ["C", "4e", 0.2194, 0.5216, 0.9851], ["C", "4e", 0.2393, 0.2372, 0.0285], ["C", "4e", 0.2992, 0.0941, 0.5745], ["H", "4e", 0.0625, 0.1737, 0.848], ["O", "4e", 0.0129, 0.0059, 0.275], ["O", "4e", 0.2798, 0.1028, 0.0864], ["N", "4e", 0.1248, 0.2349, 0.407], ["Br", "4e", 0.2314, 0.7492, 0.4911], ["Br", "4e", 0.456, 0.0661, 0.7297]], "relaxed_in": "r²SCAN+rVV10", "starting_structure": "a measured one from the Crystallography Open Database"}, "ground_state": {"method": "r²SCAN+rVV10", "program": "dft", "energy_above_hull_meV_per_atom": 224, "magnetic_order": "none"}, "notes_on_the_results": {"notes": ["Every transition is moved up by 0.83 eV, which makes the least direct gap 2.97 eV, as in HSE06. That is also its band gap, to within 0.02 eV.", "The transition across r²SCAN+rVV10's least direct gap, at a point near k = (0, 0.44, 0), is weak: its Kane energy 2|p|²/m is 0.16 eV, as a mean over polarisations. Several states lie at each end, and the Kane energy is summed over those at one end. The first transition at that point whose mean Kane energy is 1 eV or more lies 2.05 eV higher.", "Some polarisation reaches 1 per μm at 2.97 eV, and at 3.38 eV all of them do, a spread of 0.41 eV. The first polarisation lies at 40° from c and the last at 37° from c, 77° apart.", "Up to 10 eV, the mean ε₂, smoothed by 0.1 eV, has 5 peaks, of which the lowest in energy and the most prominent are 3.6 at 3.5 eV, 3.6 at 5.1 eV, 2.9 at 7.4 eV and 2.1 at 9.3 eV.", "Sunlight (AM1.5G) offers 2.1 mA/cm² above the band gap of 2.96 eV, of which a film 500 nm thick on a mirror, with no reflection at its front, absorbs 2.0. With only the radiative loss of a perfect absorber with that gap, a film's efficiency would be 4.9%.", "The remaining notes are on the crystal's structure and ground state.", "Its volume ends 6% smaller than in the measured structure from which it began. The calculation leaves out thermal and zero-point expansion."]}, "run_times": {"this_property": ["HSE06 single point with band energies (40 atoms, 18 k-points, bands at 8 k-points): 61 s on 32 vCPUs (Intel Xeon).", "r²SCAN+rVV10 single point with independent-particle optics (40 atoms, 36 k-points, 221 bands, k·p interpolation between the k-points): 79 s on 16 vCPUs (Intel Xeon).", "r²SCAN+rVV10 single point with independent-particle optics (40 atoms, 36 k-points, 1 k-point for the optics, 58 empty bands): 34 s on 16 vCPUs (Intel Xeon).", "Together these used 63 vCPU-minutes."]}}